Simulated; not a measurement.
{"series": "Core levels after adsorption of SiHCl3 on bare silicides and aluminides", "what_changes": "the compound", "about": "These values are gathered from the members' own records, and the series may have further members that aren't given here. A pair of members is compared in the methods that have both. The methods disagree on it if two put it in opposite orders, each by more than any stated margin, and it's otherwise too close to tell if one is within that margin. Signs are counted likewise. A percentage is null where the mean size is within the margin. Agreement between methods doesn't show that they're right.", "quantities": [{"quantity": "Si 2p3/2 binding energy from the Fermi level, in eV", "methods_and_checks": ["Plane-wave PAW DFT in VASP 6.6.1, as the difference of total energies with and without a core hole, corrected on a surface for the hole's periodic images. Each functional takes the same structure, which r²SCAN+rVV10 in our DFT code relaxed, mostly from a learned potential's proposal. Each element's binding energies are tied to one measured line, so the functionals' agreement on their size shows little, and it's their changes between members that test them. The runs have a frozen core, and on our test molecules r²SCAN's 2p shifts of Al, Si, P and S were on average 6 to 7% larger than all-electron PySCF's, by up to 0.6 eV, and some metals' were off by as large a share or more. A small shift whose initial- and final-state parts nearly cancel can be off by a larger one. A member with unlike atoms of an element gives the sort that its note names. Unless the quantity names an element, that atom can be of another element from one member to the next, as the one that binds comes first. Outside metals each face has its own zero, its vacuum level, so a change of binding energy between faces includes that of their potentials, and spectra wouldn't show it as it stands. Members can differ in their site and coverage, and their own records have the known errors."], "members": [{"member": "bare C54-TiSi₂(001)", "note": "2p3/2 of Si in SiHCl3, bonded to H and 3 Cl; its sort is unchecked against measurements", "r²SCAN": 103.24, "RPBE": 102.97, "PBEsol": 102.95}, {"member": "bare NiSi(010), in the setting Pnma, whose b is the shortest axis", "note": "2p3/2 of Si in SiHCl3, bonded to H and 3 Cl, and to Si of the surface; its sort is unchecked against measurements", "r²SCAN": 101.29, "RPBE": 101.21, "PBEsol": 101.24}, {"member": "bare RuAl(110)", "note": "2p3/2 of Si in SiHCl3, bonded to H and 3 Cl; its sort is unchecked against measurements", "r²SCAN": 103.02, "RPBE": 102.79, "PBEsol": 102.74}], "agreement": {"margin": 0.1, "all methods": {"on_each_member's_sign": {"agree": 3, "disagree": 0}, "on_each_pair's_order": {"agree": 3, "disagree": 0}}, "RPBE against r²SCAN": {"on_each_member's_sign": {"agree": 3, "disagree": 0}, "on_each_pair's_order": {"agree": 3, "disagree": 0}, "mean_difference": -0.193, "mean_absolute_difference_as_percent_of_the_mean_size": 0.2, "mean_absolute_difference_in_changes_between_members_as_percent_of_their_mean_size": 9.7}, "PBEsol against r²SCAN": {"on_each_member's_sign": {"agree": 3, "disagree": 0}, "on_each_pair's_order": {"agree": 3, "disagree": 0}, "mean_difference": -0.207, "mean_absolute_difference_as_percent_of_the_mean_size": 0.2, "mean_absolute_difference_in_changes_between_members_as_percent_of_their_mean_size": 12.3}}}, {"quantity": "shift from free SiHCl3's Si bonded to H and 3 Cl, in eV", "methods_and_checks": ["Plane-wave PAW DFT in VASP 6.6.1, as the difference of total energies with and without a core hole, corrected on a surface for the hole's periodic images. Each functional takes the same structure, which r²SCAN+rVV10 in our DFT code relaxed, mostly from a learned potential's proposal. Each element's binding energies are tied to one measured line, so the functionals' agreement on their size shows little, and it's their changes between members that test them. The runs have a frozen core, and on our test molecules r²SCAN's 2p shifts of Al, Si, P and S were on average 6 to 7% larger than all-electron PySCF's, by up to 0.6 eV, and some metals' were off by as large a share or more. A small shift whose initial- and final-state parts nearly cancel can be off by a larger one. A member with unlike atoms of an element gives the sort that its note names. Unless the quantity names an element, that atom can be of another element from one member to the next, as the one that binds comes first. Outside metals each face has its own zero, its vacuum level, so a change of binding energy between faces includes that of their potentials, and spectra wouldn't show it as it stands. Members can differ in their site and coverage, and their own records have the known errors."], "members": [{"member": "bare C54-TiSi₂(001)", "note": "2p3/2 of Si in SiHCl3, bonded to H and 3 Cl; counted from free SiHCl3's Si bonded to H and 3 Cl; its sort is unchecked against measurements", "r²SCAN": -2.54, "RPBE": -2.69, "PBEsol": -2.58}, {"member": "bare NiSi(010), in the setting Pnma, whose b is the shortest axis", "note": "2p3/2 of Si in SiHCl3, bonded to H and 3 Cl, and to Si of the surface; counted from free SiHCl3's Si bonded to H and 3 Cl; its sort is unchecked against measurements", "r²SCAN": -3.54, "RPBE": -3.57, "PBEsol": -3.41}, {"member": "bare RuAl(110)", "note": "2p3/2 of Si in SiHCl3, bonded to H and 3 Cl; counted from free SiHCl3's Si bonded to H and 3 Cl; its sort is unchecked against measurements", "r²SCAN": -1.78, "RPBE": -1.95, "PBEsol": -1.84}], "agreement": {"margin": 0.1, "all methods": {"on_each_member's_sign": {"agree": 3, "disagree": 0}, "on_each_pair's_order": {"agree": 3, "disagree": 0}}, "RPBE against r²SCAN": {"on_each_member's_sign": {"agree": 3, "disagree": 0}, "on_each_pair's_order": {"agree": 3, "disagree": 0}, "mean_difference": -0.117, "mean_absolute_difference_as_percent_of_the_mean_size": 4.5, "mean_absolute_difference_in_changes_between_members_as_percent_of_their_mean_size": 8.0}, "PBEsol against r²SCAN": {"on_each_member's_sign": {"agree": 3, "disagree": 0}, "on_each_pair's_order": {"agree": 3, "disagree": 0}, "mean_difference": 0.01, "mean_absolute_difference_as_percent_of_the_mean_size": 2.9, "mean_absolute_difference_in_changes_between_members_as_percent_of_their_mean_size": 10.8}}}, {"quantity": "Cl 2p3/2 binding energy from the Fermi level, in eV", "methods_and_checks": ["Plane-wave PAW DFT in VASP 6.6.1, as the difference of total energies with and without a core hole, corrected on a surface for the hole's periodic images. Each functional takes the same structure, which r²SCAN+rVV10 in our DFT code relaxed, mostly from a learned potential's proposal. Each element's binding energies are tied to one measured line, so the functionals' agreement on their size shows little, and it's their changes between members that test them. The runs have a frozen core, and on our test molecules r²SCAN's 2p shifts of Al, Si, P and S were on average 6 to 7% larger than all-electron PySCF's, by up to 0.6 eV, and some metals' were off by as large a share or more. A small shift whose initial- and final-state parts nearly cancel can be off by a larger one. A member with unlike atoms of an element gives the sort that its note names. Unless the quantity names an element, that atom can be of another element from one member to the next, as the one that binds comes first. Outside metals each face has its own zero, its vacuum level, so a change of binding energy between faces includes that of their potentials, and spectra wouldn't show it as it stands. Members can differ in their site and coverage, and their own records have the known errors."], "members": [{"member": "bare C54-TiSi₂(001)", "note": "2p3/2 of Cl in SiHCl3, bonded to Si, and to Ti of the surface; its sort is unchecked against measurements", "r²SCAN": 201.13, "RPBE": 200.95, "PBEsol": 200.94}, {"member": "bare NiSi(010), in the setting Pnma, whose b is the shortest axis", "note": "2p3/2 of Cl in SiHCl3, bonded to Si, and to Ni of the surface; its sort is unchecked against measurements", "r²SCAN": 198.54, "RPBE": 198.55, "PBEsol": 198.58}, {"member": "bare RuAl(110)", "note": "2p3/2 of Cl in SiHCl3, bonded to Si, and to Ru of the surface; its sort is unchecked against measurements", "r²SCAN": 200.66, "RPBE": 200.59, "PBEsol": 200.55}], "agreement": {"margin": 0.1, "all methods": {"on_each_member's_sign": {"agree": 3, "disagree": 0}, "on_each_pair's_order": {"agree": 3, "disagree": 0}}, "RPBE against r²SCAN": {"on_each_member's_sign": {"agree": 3, "disagree": 0}, "on_each_pair's_order": {"agree": 3, "disagree": 0}, "mean_difference": -0.08, "mean_absolute_difference_as_percent_of_the_mean_size": 0.0, "mean_absolute_difference_in_changes_between_members_as_percent_of_their_mean_size": 7.3}, "PBEsol against r²SCAN": {"on_each_member's_sign": {"agree": 3, "disagree": 0}, "on_each_pair's_order": {"agree": 3, "disagree": 0}, "mean_difference": -0.0867, "mean_absolute_difference_as_percent_of_the_mean_size": 0.1, "mean_absolute_difference_in_changes_between_members_as_percent_of_their_mean_size": 8.9}}}, {"quantity": "shift from free SiHCl3's Cl bonded to Si, in eV", "methods_and_checks": ["Plane-wave PAW DFT in VASP 6.6.1, as the difference of total energies with and without a core hole, corrected on a surface for the hole's periodic images. Each functional takes the same structure, which r²SCAN+rVV10 in our DFT code relaxed, mostly from a learned potential's proposal. Each element's binding energies are tied to one measured line, so the functionals' agreement on their size shows little, and it's their changes between members that test them. The runs have a frozen core, and on our test molecules r²SCAN's 2p shifts of Al, Si, P and S were on average 6 to 7% larger than all-electron PySCF's, by up to 0.6 eV, and some metals' were off by as large a share or more. A small shift whose initial- and final-state parts nearly cancel can be off by a larger one. A member with unlike atoms of an element gives the sort that its note names. Unless the quantity names an element, that atom can be of another element from one member to the next, as the one that binds comes first. Outside metals each face has its own zero, its vacuum level, so a change of binding energy between faces includes that of their potentials, and spectra wouldn't show it as it stands. Members can differ in their site and coverage, and their own records have the known errors."], "members": [{"member": "bare C54-TiSi₂(001)", "note": "2p3/2 of Cl in SiHCl3, bonded to Si, and to Ti of the surface; counted from free SiHCl3's Cl bonded to Si; its sort is unchecked against measurements", "r²SCAN": -1.71, "RPBE": -1.9, "PBEsol": -1.8}, {"member": "bare NiSi(010), in the setting Pnma, whose b is the shortest axis", "note": "2p3/2 of Cl in SiHCl3, bonded to Si, and to Ni of the surface; counted from free SiHCl3's Cl bonded to Si; its sort is unchecked against measurements", "r²SCAN": -3.34, "RPBE": -3.42, "PBEsol": -3.28}, {"member": "bare RuAl(110)", "note": "2p3/2 of Cl in SiHCl3, bonded to Si, and to Ru of the surface; counted from free SiHCl3's Cl bonded to Si; its sort is unchecked against measurements", "r²SCAN": -1.2, "RPBE": -1.34, "PBEsol": -1.24}], "agreement": {"margin": 0.1, "all methods": {"on_each_member's_sign": {"agree": 3, "disagree": 0}, "on_each_pair's_order": {"agree": 3, "disagree": 0}}, "RPBE against r²SCAN": {"on_each_member's_sign": {"agree": 3, "disagree": 0}, "on_each_pair's_order": {"agree": 3, "disagree": 0}, "mean_difference": -0.137, "mean_absolute_difference_as_percent_of_the_mean_size": 6.6, "mean_absolute_difference_in_changes_between_members_as_percent_of_their_mean_size": 5.1}, "PBEsol against r²SCAN": {"on_each_member's_sign": {"agree": 3, "disagree": 0}, "on_each_pair's_order": {"agree": 3, "disagree": 0}, "mean_difference": -0.0233, "mean_absolute_difference_as_percent_of_the_mean_size": 3.0, "mean_absolute_difference_in_changes_between_members_as_percent_of_their_mean_size": 7.0}}}, {"quantity": "shift from the substrate's own line, of a surface atom that the species has changed, in eV", "methods_and_checks": ["Plane-wave PAW DFT in VASP 6.6.1, as the difference of total energies with and without a core hole, corrected on a surface for the hole's periodic images. Each functional takes the same structure, which r²SCAN+rVV10 in our DFT code relaxed, mostly from a learned potential's proposal. Each element's binding energies are tied to one measured line, so the functionals' agreement on their size shows little, and it's their changes between members that test them. The runs have a frozen core, and on our test molecules r²SCAN's 2p shifts of Al, Si, P and S were on average 6 to 7% larger than all-electron PySCF's, by up to 0.6 eV, and some metals' were off by as large a share or more. A small shift whose initial- and final-state parts nearly cancel can be off by a larger one. A member with unlike atoms of an element gives the sort that its note names. Unless the quantity names an element, that atom can be of another element from one member to the next, as the one that binds comes first. Outside metals each face has its own zero, its vacuum level, so a change of binding energy between faces includes that of their potentials, and spectra wouldn't show it as it stands. Members can differ in their site and coverage, and their own records have the known errors."], "members": [{"member": "bare C54-TiSi₂(001)", "note": "2p3/2 of surface Ti bonded to 8 Si, and to Cl of the species; its sort is unchecked against measurements", "r²SCAN": 0.5, "RPBE": 0.46, "PBEsol": 0.47}, {"member": "bare NiSi(010), in the setting Pnma, whose b is the shortest axis", "note": "2p3/2 of surface Ni bonded to 4 Si, and to Cl of the species; its sort is unchecked against measurements", "r²SCAN": -0.86, "RPBE": -0.84, "PBEsol": -0.82}, {"member": "bare RuAl(110)", "note": "3d5/2 of surface Ru bonded to 6 Al and 4 Ru, and to Cl of the species; its sort is unchecked against measurements", "r²SCAN": 0.01, "RPBE": 0.0, "PBEsol": 0.03}], "agreement": {"margin": 0.1, "all methods": {"on_each_member's_sign": {"agree": 2, "disagree": 0, "too_close_to_tell": 1}, "on_each_pair's_order": {"agree": 3, "disagree": 0}}, "RPBE against r²SCAN": {"on_each_member's_sign": {"agree": 2, "disagree": 0, "too_close_to_tell": 1}, "on_each_pair's_order": {"agree": 3, "disagree": 0}, "mean_difference": -0.01, "mean_absolute_difference_as_percent_of_the_mean_size": 5.1, "mean_absolute_difference_in_changes_between_members_as_percent_of_their_mean_size": 4.4}, "PBEsol against r²SCAN": {"on_each_member's_sign": {"agree": 2, "disagree": 0, "too_close_to_tell": 1}, "on_each_pair's_order": {"agree": 3, "disagree": 0}, "mean_difference": 0.01, "mean_absolute_difference_as_percent_of_the_mean_size": 6.6, "mean_absolute_difference_in_changes_between_members_as_percent_of_their_mean_size": 5.1}}}]}